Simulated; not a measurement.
{"formula": "IrPd3Al4", "space_group": "R3", "property": "optical response and colour of a metal", "method": {"name": "r²SCAN", "program": "dft", "known_error": "In our tests on 21 metals, its reflectance near 633 nm missed the measured one by 4 percentage points in the median, but by 19 to 28 in copper, TiN and AuAl₂, and in an earlier test by 38 in VN."}, "notes": ["The spectrum is that of independent particles, without local fields or spin–orbit coupling. The free electrons' damping isn't calculated, but taken as 0.1 eV. The transitions between bands are smeared by 0.1 eV, and their lifetimes, which would smooth peaks and dips, are left out.", "A reflectance is a flat surface's at normal incidence, and the colour is that of its mirror reflection in daylight. They and ε are means over polarisations. The film is free-standing and has that mean ε, and the sunlight is AM1.5G. The sphere is far smaller than the wavelength, and a value for a range is a mean over photon energy. The dip is the lowest clear local minimum from 390 to 750 nm, and its place is only rough.", "The lowest plasmon is taken as the first energy at which ε₁ rises through zero with an ε₂ under 2, or under 5 if that zero is sharp. The strongest peak of energy loss can lie far higher. Over 8 eV ε₁ often grazes zero, so the plasmon can be many eV wide, and another zero could have counted. Its energy hasn't been tested against measurement."], "structure": {"cell": {"a": 6.913, "c": 8.293}, "sites": [["Ir", "3a", 0, 0, 0], ["Pd", "9b", 0.031, 0.7704, 0.471], ["Al", "3a", 0, 0, 0.6999], ["Al", "9b", 0.1062, 0.3939, 0.8993]], "relaxed_in": "r²SCAN", "starting_structure": "a calculated one from the Open Quantum Materials Database"}, "values": {"unscreened_plasma_energy_of_free_electrons_eV": 4.19, "least_unscreened_plasma_energy_over_polarisations_eV": 3.77, "polarisation_of_plasmon_and_onset": "along c", "lowest_plasmon_eV": 19.48, "interband_onset_eV": null, "reflectance_percent": {"450 nm": 42, "550 nm": 49, "633 nm": 54, "650 nm": 54}, "permittivity_at_633_nm": {"ε1": 0.67, "ε2": 20}, "dip_in_reflectance": {"wavelength_nm": 420, "reflectance_percent": 40}, "interband_ε2": {"0.5 eV": 56, "0.75 eV": 26, "1 eV": 14, "1.25 eV": 17, "1.5 eV": 21, "2 eV": 19, "3 eV": 12, "5 eV": 7.6}, "colour_CIELAB": {"L*": 75, "a*": 2, "b*": 8, "C*": 9}, "sunlight_absorbed_by_an_opaque_piece_percent": 47, "daylight_through_a_10_nm_film_percent": 30, "width_of_hyperbolic_range_eV": 0.0, "absorption_of_a_small_sphere_in_water_um2_per_um3": {"400 to 700 nm": 17, "700 to 1350 nm": 6.0}, "mean_interband_ε2_from_800_to_2500_nm": 23}, "ground_state": {"method": "r²SCAN", "program": "dft", "energy_above_hull_meV_per_atom": 40, "magnetic_order": "none"}, "notes_on_the_results": {"notes": ["The free electrons' plasma energy is 4.19 eV (3.8 across c and 4.9 along c). The plasmon is given for light polarised along c, where the crystal conducts best. That polarisation's ε₁ first rises through zero at 2.63 eV, but with an ε₂ of 10 that is too damped to count as a plasmon. The lowest zero that is sharp, or has little loss, is the plasmon at 19.48 eV.", "Up to 8 eV, the mean ε₂ of the transitions between bands has a local peak of 21 at 1.6 eV. For light polarised along c, the ε₂ of the transitions between bands is already over 1 at 0.3 eV, the lowest energy that is looked at, so no onset is given. A clear window, in which it stays under 1 just above the plasmon, is looked for only where the plasmon lies under 5 eV.", "At 633 nm, by axis, ε is 3.2 + 22i across c and −4.4 + 15i along c. Depending on the polarisation, it reflects 53% across c and 55% along c, a contrast of 2 points.", "The absorption of a small sphere of it in water has no strong, clear peak between 0.5 and 5 eV, but rises to 61 μm² per μm³ by 5 eV. The sphere's plasmon needs ε₁ near −3.5 and a small ε₂.", "From 0.98 eV to 2.07 eV, ε₁ is negative for one polarisation and positive for another, and that is the widest of several such stretches. But to count as hyperbolic it has to be larger in size than ε₂ in both, and no such range is 0.05 eV wide. Within that stretch it comes nearest at 1.16 eV, where ε is 8.1 + 16i across c and −9.1 + 18i along c."]}, "run_times": {"this_property": ["r²SCAN single point with independent-particle optics (8 atoms, 648 k-points, 100 bands, k·p interpolation between the k-points): 2.0 min on 4 vCPUs (Intel Xeon)."]}}